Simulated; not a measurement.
{"formula": "ScCu2", "space_group": "I4/mmm", "property": "phonon spectrum", "method": {"name": "harmonic phonons by finite displacements in r²SCAN", "program": "The DFT code for the forces and phonopy 4.13 for the interpolation, with our own scripts for the force constants and sums", "known_error": "In our tests on crystals that r²SCAN makes metals without moments, the entropy at 298 K was typically 2% from the measured one and at worst 13% too low (13 crystals), the highest optical frequency at Γ, without any longitudinal shift, typically 4% and at worst 14% (14), and the zone's boundary wasn't tested."}, "notes": ["The force constants are from frozen waves at 13 distinct wavevectors, on a superlattice that is at least 13 Å across. The softest waves were calculated again with more k-points.", "The electrons are smeared by 0.15 eV, which weakens any anomaly that comes from the Fermi surface.", "The sums over the modes are given whether or not the crystal survives to each temperature, and leave out anharmonicity, thermal expansion and the electrons' part.", "The k-points can move a metal's low modes far: in our tests a denser mesh raised one by half in one metal, and made a large imaginary one real in another.", "An instability that the Fermi surface causes between the calculated wavevectors could be missed, as could a weak one to a uniform strain.", "The Debye temperature is that of a Debye spectrum with the same mean frequency, and can lie far from the usual one, which rests on the sound waves.", "The dispersion's lines are in the reciprocal axes of the conventional cell, and run from Γ up to the wave that doubles the primitive cell. A point with * is interpolated, which is least sure for the lowest branches, and can make a real mode imaginary.", "Wavevectors q are in the reciprocal axes of the conventional cell."], "caution": "The crystal's structure or ground state is in some doubt; see the notes after the results.", "structure": {"cell": {"a": 3.269, "c": 8.327}, "sites": [["Sc", "2a", 0, 0, 0], ["Cu", "4e", 0, 0, 0.3253]], "relaxed_in": "r²SCAN", "starting_structure": "a calculated one from the Materials Project"}, "values": {"has_imaginary_modes": false, "highest_frequency_cm-1": 291, "optical_frequencies_at_gamma_cm-1": [159, 159, 165, 224, 224, 263], "frequencies_at_zone_boundary_cm-1": {"q = (1/2, 1/2, 0)": [20, 91, 121, 123, 142, 150, 235, 272, 277], "q = (1/2, 0, 1/2)": [96, 114, 118, 138, 142, 165, 181, 253, 289], "q = (0, 0, 1)": [101, 101, 124, 124, 146, 164, 220, 220, 247]}, "dispersion_cm-1": {"(ζ, 0, 0)": {"ζ = 0": [0, 0, 0, 159, 159, 165, 224, 224, 263], "ζ = 1/4*": [70, 92, 98, 144, 148, 154, 205, 259, 259], "ζ = 1/2": [96, 109, 136, 136, 143, 152, 181, 252, 291], "ζ = 3/4*": [100, 100, 112, 132, 162, 162, 208, 248, 251], "ζ = 1": [101, 101, 124, 124, 146, 164, 220, 220, 247]}, "(ζ, ζ, 0)": {"ζ = 0": [0, 0, 0, 159, 159, 165, 224, 224, 263], "ζ = 1/8*": [28, 49, 97, 149, 153, 160, 230, 230, 261], "ζ = 1/4": [39, 83, 120, 130, 156, 158, 248, 248, 253], "ζ = 3/8*": [28, 91, 112, 124, 149, 160, 242, 265, 268], "ζ = 1/2": [20, 91, 121, 123, 142, 150, 235, 272, 277]}, "(0, 0, ζ)": {"ζ = 0": [0, 0, 0, 159, 159, 165, 224, 224, 263], "ζ = 1/4*": [28, 28, 52, 156, 156, 165, 223, 223, 262], "ζ = 1/2": [56, 56, 98, 149, 149, 165, 222, 222, 259], "ζ = 3/4*": [84, 84, 132, 136, 136, 165, 221, 221, 252], "ζ = 1": [101, 101, 124, 124, 146, 164, 220, 220, 247]}}, "density_of_states": {"bin_width_cm-1": 20, "percent_of_modes": [0, 1, 2, 5, 9, 10, 18, 16, 5, 2, 4, 6, 13, 7, 2]}, "mean_frequency_cm-1": 163, "mean_frequency_by_element_cm-1": {"Sc": 223, "Cu": 132}, "debye_temperature_of_the_mean_frequency_K": 312, "widest_gap_cm-1": 16, "branch_groups": [{"branches": 6, "range_cm-1": [0, 165], "kinetic_energy_percent": {"Cu": 92}}, {"branches": 3, "range_cm-1": [181, 291], "kinetic_energy_percent": {"Sc": 84, "Cu": 16}}], "zero_point_energy_meV_per_atom": 30.2, "vibrational_free_energy_meV_per_atom": {"50 K": 30, "100 K": 26, "200 K": 7, "298 K": -23, "600 K": -159, "1000 K": -398}, "vibrational_entropy_J_per_K_mol_atoms": {"50 K": 3.2, "100 K": 11.4, "200 K": 24.8, "298 K": 34.0, "600 K": 50.9, "1000 K": 63.5}, "isochoric_heat_capacity_J_per_K_mol_atoms": {"50 K": 7.3, "100 K": 16.1, "200 K": 22.0, "298 K": 23.5, "600 K": 24.6, "1000 K": 24.8}, "isochoric_specific_heat_at_298_K_J_per_g_K": 0.41, "mean_on_site_force_constant_N_per_m": {"Sc": 141, "Cu": 73}, "rms_displacement_along_one_axis_at_298_K_Å": {"Sc": 0.081, "Cu": 0.102}, "rms_displacement_along_one_axis_at_0_K_Å": {"Sc": 0.044, "Cu": 0.048}, "rms_displacement_by_axis_at_298_K_Å": {"Sc": {"c": 0.081, "perpendicular to c": 0.081}, "Cu": {"c": 0.088, "perpendicular to c": 0.108}}}, "ground_state": {"method": "r²SCAN", "program": "dft", "energy_above_hull_meV_per_atom": 0, "magnetic_order": "none"}, "notes_on_the_results": {"notes": ["The zone's boundary is listed only where a wave doubles the cell. The softest mode there has 92% of its kinetic energy on Cu, and moves the atoms mostly perpendicular to c. Cu moves furthest.", "The remaining notes are on the crystal's structure and ground state.", "Learned potentials relaxed some other structures of this formula and put them higher, and DFT didn't calculate them, so one may still be lower."]}, "run_times": {"this_property": ["r²SCAN single point, 2 runs (3 atoms): 14 s (4,096 k-points) and 22 s (9,408 k-points) on 4 vCPUs (AMD EPYC).", "r²SCAN single point, 37 runs: from 18 s (3 atoms, 4,096 k-points) to 1.8 min (12 atoms, 1,024 k-points) on 16 vCPUs (AMD EPYC), summing to 44 min.", "phonopy, phonon spectrum and thermal properties from given force constants (3 atoms): 3 s on 4 vCPUs (AMD EPYC).", "phonopy, phonon density of states from given force constants (3 atoms): 2 s on 4 vCPUs (AMD EPYC).", "phonopy, phonon dispersion from given force constants (3 atoms): 2 s on 4 vCPUs (AMD EPYC).", "Together these used 12 vCPU-hours."]}}